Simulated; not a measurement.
{"formula": "Zn2(BO3)(OH)", "space_group": "P2_1", "property": "Seebeck coefficient against doping and temperature", "of": {"carriers": "holes"}, "method": {"name": "Boltzmann equation at a constant relaxation time, on HSE06's bands with spin–orbit coupling, as our own script fitted them to its levels and r²SCAN's", "program": "The DFT code and BoltzTraP2 26.3.1", "known_error": "In our only tests with gaps over 1 eV in r²SCAN, on three oxides and TiCoSb, whose gaps reach 2.2 eV, it fell short of all 14 measured coefficients, typically by a third."}, "notes": ["BoltzTraP2 interpolated the bands from 463 k-points that symmetry leaves distinct, and misses further points near the edges by about 1 meV.", "Each mass is that of one parabolic band with as many holes and the same conductivity or Seebeck coefficient.", "While one sign of carrier conducts, the coefficient depends on how the relaxation time changes with energy, and not on its length. The second set of values has scattering in proportion to the density of states, which in doped crystals missed measurements by more, nearly always falling short, and sometimes had the wrong sign.", "Doping only moves the Fermi level in the static crystal's bands, which is crude at 10²¹ per cm³. Phonon drag and polarons are left out, and whether the crystal can be so doped or so heated isn't calculated.", "The remaining notes are on the crystal's structure and ground state.", "The gap in r²SCAN is typically 20 to 30% too narrow, by our tests."], "caution": "Some of these results are doubtful; see the notes after them.", "structure": {"cell": {"a": 5.668, "b": 4.922, "c": 6.808, "beta": 98.31}, "sites": [["Zn", "2a", 0.0572, 0, 0.1454], ["Zn", "2a", 0.4273, 0.5171, 0.6277], ["H", "2a", 0.0208, 0.6783, 0.5345], ["B", "2a", 0.3268, 0.5021, 0.2078], ["O", "2a", 0.0822, 0.5174, 0.6089], ["O", "2a", 0.1553, 0.6375, 0.0816], ["O", "2a", 0.3456, 0.2243, 0.1922], ["O", "2a", 0.4719, 0.6376, 0.3549]], "relaxed_in": "r²SCAN", "starting_structure": "a calculated one from the Open Quantum Materials Database"}, "values": {"net_doping_per_cm3": [1e+18, 1e+19, 1e+20, 1e+21], "seebeck_coefficient_microvolt_per_K": {"300 K": [733, 535, 337, 142], "600 K": [789, 591, 392, 194], "900 K": [818, 620, 421, 222]}, "seebeck_coefficient_with_scattering_by_density_of_states_microvolt_per_K": {"300 K": [715, 516, 318, 123], "600 K": [768, 570, 371, 172], "900 K": [798, 600, 401, 202]}, "seebeck_coefficient_by_axis_microvolt_per_K": {"best conducting": {"300 K": [734, 536, 338, 143], "600 K": [791, 592, 394, 196], "900 K": [818, 619, 421, 221]}, "second": {"300 K": [732, 533, 335, 139], "600 K": [785, 587, 388, 190], "900 K": [814, 616, 417, 218]}, "third": {"300 K": [775, 578, 381, 195], "600 K": [878, 681, 484, 290], "900 K": [978, 780, 582, 388]}}, "conductivity_over_relaxation_time_1e18_per_ohm_m_s": {"300 K": [0.012, 0.12, 1.2, 12], "600 K": [0.01, 0.1, 1.0, 9.5], "900 K": [0.0082, 0.081, 0.81, 7.7]}, "conductivity_over_relaxation_time_by_axis_1e18_per_ohm_m_s": {"best conducting": {"300 K": [0.022, 0.22, 2.2, 21], "600 K": [0.019, 0.19, 1.9, 18], "900 K": [0.015, 0.15, 1.5, 14]}, "second": {"300 K": [0.014, 0.14, 1.4, 13], "600 K": [0.012, 0.12, 1.1, 11], "900 K": [0.0091, 0.091, 0.9, 8.5]}, "third": {"300 K": [0.00014, 0.0014, 0.014, 0.16], "600 K": [0.00019, 0.0019, 0.019, 0.2], "900 K": [0.00028, 0.0028, 0.028, 0.3]}}, "fermi_level_below_the_valence_band_top_eV": {"300 K": [-0.17, -0.11, -0.05, 0.03], "600 K": [-0.38, -0.26, -0.14, -0.01], "900 K": [-0.61, -0.43, -0.25, -0.06]}, "conductivity_mass_in_electron_masses": {"300 K": [2.3, 2.3, 2.3, 2.4], "600 K": [2.8, 2.8, 2.8, 3.0], "900 K": [3.5, 3.5, 3.5, 3.7]}, "seebeck_mass_in_electron_masses": {"300 K": [6.4, 6.4, 6.3, 5.6], "600 K": [4.9, 4.9, 4.9, 4.6], "900 K": [4.1, 4.1, 4.1, 3.9]}, "highest_power_factor_over_relaxation_time_1e10_W_per_m_K2_s": {"300 K": 24, "600 K": 36, "900 K": 38}, "doping_at_that_power_factor_per_cm3": {"300 K": 7e+20, "600 K": 1e+21, "900 K": 1e+21}, "seebeck_coefficient_at_that_power_factor_microvolt_per_K": {"300 K": 173, "600 K": 194, "900 K": 222}, "gap_of_these_bands_eV": 4.97}, "ground_state": {"method": "r²SCAN", "program": "dft", "energy_above_hull_meV_per_atom": 9, "magnetic_order": "none"}, "notes_on_the_results": {"notes": ["The bands are r²SCAN's, corrected by a fit to HSE06's own levels at 42 k-points. Near the edges the fit misses a point that is left out of it by about 3 meV, on average.", "The bands have a gap of 4.97 eV, against a gap of 3.58 eV in r²SCAN with spin–orbit coupling.", "Within 0.3 eV of their top, the valence bands have maxima at a point near k = (0.21, 0.35, −0.22) (2 valleys, in one spin–orbit branch), at a point near k = (0.17, 0.35, −0.17) (2 valleys, in one spin–orbit branch) and at the zone-boundary point k = (0.5, 0, −0.5) (one valley, in one spin–orbit branch, 0.23 eV lower). Here k is in the reciprocal axes of the conventional cell. Valleys with a barrier of under 15 meV between them count as one. Where the coupling parts the spins, a valley that is named for a point may lie beside it.", "The values without an axis are for grains of all orientations side by side. In so low a symmetry the axes are the conductivity's principal ones, which are found anew at each doping and temperature. It can conduct under 5% as well along the third as it does at best, so the coefficient there is of little use.", "The highest power factor is sought among the dopings of 10¹⁷ to 10²¹ per cm³ that give the coefficient the carriers' own sign, and leave the Fermi level within 0.5 eV of the gap. At 600 and 900 K it is still rising at one of those limits."]}, "run_times": {"this_property": ["r²SCAN+SOC single point with band energies, 6 runs (16 atoms, 48 k-points): from 10 s (bands at 11 k-points) to 76 s (bands at 128 k-points) on 16 vCPUs, summing to 3.6 min.", "Gaussian-process model of a hybrid's correction to the bands, 3 runs: 3 to 4 s each on 4 vCPUs (AMD EPYC), summing to 11 s.", "HSE06+SOC single point with band energies, 2 runs (16 atoms, 24 k-points, light settings): 1.9 min (bands at 18 k-points) and 1.9 min (bands at 13 k-points) on 16 vCPUs.", "BoltzTraP2, band interpolation and Boltzmann transport (16 atoms, 18 bands, 463 irreducible k-points): 7 s on 4 vCPUs (AMD EPYC).", "BoltzTraP2, band interpolation and search for valleys (16 atoms, 18 bands, 463 irreducible k-points): 4 s on 4 vCPUs (AMD EPYC).", "Together these used 2.0 vCPU-hours."]}}